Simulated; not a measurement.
{"formula": "C12H18N2O4", "space_group": "P2_1", "property": "electric field gradients and quadrupole couplings", "method": {"name": "r²SCAN+rVV10", "program": "dft", "known_error": "In our tests on 74 crystals, 83 quadrupole couplings of various elements lay typically 10% from the measured ones, and within 25% four times in five, though small ones can be far off."}, "notes": ["The gradients are for atoms at rest. Vzz is the tensor's principal value of largest size. A coupling is the size of eQVzz/h, for the isotope's tabulated quadrupole moment Q (Stone, IAEA, INDC(NDS)-0833, 2021). A site's number counts its element's sites in the structure's order.", "Our tests had no ²H, and no ¹⁴N in a molecule. Where water or a CH₃, NH₃ or NH₄ group turns, a measured coupling is an average, and can be far smaller.", "The remaining notes are on the crystal's structure and ground state.", "In a crystal of molecules, the gap in r²SCAN+rVV10 was typically 35 to 45% narrower than by G₀W₀ in our tests."], "caution": "Some of these results are doubtful; see the notes after them.", "structure": {"cell": {"a": 5.985, "b": 7.62, "c": 13.125, "beta": 101.73}, "sites": [["C", "2a", 0.0708, 0, 0.0916], ["C", "2a", 0.0481, 0.1049, 0.4134], ["C", "2a", 0.0945, 0.1035, 0.5303], ["C", "2a", 0.1529, 0.5999, 0.9402], ["C", "2a", 0.235, 0.432, 0.2093], ["C", "2a", 0.2596, 0.0236, 0.3841], ["C", "2a", 0.2911, 0.535, 0.0437], ["C", "2a", 0.2964, 0.5852, 0.857], ["C", "2a", 0.3497, 0.0896, 0.8439], ["C", "2a", 0.406, 0.1233, 0.7388], ["C", "2a", 0.3911, 0.5423, 0.2888], ["C", "2a", 0.4006, 0.9564, 0.4849], ["H", "2a", 0.0415, 0.8594, 0.0992], ["H", "2a", 0.0126, 0.2392, 0.3862], ["H", "2a", 0.1057, 0.5265, 0.6133], ["H", "2a", 0.1628, 0.0463, 0.1672], ["H", "2a", 0.0867, 0.3899, 0.2397], ["H", "2a", 0.1814, 0.0168, 0.0359], ["H", "2a", 0.1159, 0.7386, 0.9513], ["H", "2a", 0.1927, 0.1567, 0.8508], ["H", "2a", 0.222, 0.915, 0.3293], ["H", "2a", 0.2094, 0.6456, 0.7843], ["H", "2a", 0.3259, 0.3153, 0.1907], ["H", "2a", 0.3228, 0.9487, 0.8533], ["H", "2a", 0.3135, 0.6109, 0.345], ["H", "2a", 0.33, 0.4477, 0.8418], ["H", "2a", 0.352, 0.2472, 0.7013], ["H", "2a", 0.363, 0.1205, 0.3532], ["H", "2a", 0.359, 0.4019, 0.0357], ["H", "2a", 0.4609, 0.6495, 0.8817], ["O", "2a", 0.0198, 0.6671, 0.4126], ["O", "2a", 0.1475, 0.5287, 0.1169], ["O", "2a", 0.4237, 0.3724, 0.5019], ["O", "2a", 0.4762, 0.6519, 0.0735], ["N", "2a", 0.2962, 0.012, 0.5644], ["N", "2a", 0.378, 0.9675, 0.6689]], "relaxed_in": "r²SCAN+rVV10", "starting_structure": "a measured one from the Crystallography Open Database"}, "values": {"sites": {"C1": {"Vzz_1e21_V_per_m2": 0.61, "asymmetry": 0.34}, "C2": {"Vzz_1e21_V_per_m2": 0.87, "asymmetry": 0.84}, "C3": {"Vzz_1e21_V_per_m2": 3.58, "asymmetry": 0.85}, "C4": {"Vzz_1e21_V_per_m2": -0.62, "asymmetry": 0.62}, "C5": {"Vzz_1e21_V_per_m2": 3.67, "asymmetry": 0.34}, "C6": {"Vzz_1e21_V_per_m2": 0.88, "asymmetry": 0.96}, "C7": {"Vzz_1e21_V_per_m2": -3.9, "asymmetry": 0.76}, "C8": {"Vzz_1e21_V_per_m2": 0.57, "asymmetry": 0.31}, "C9": {"Vzz_1e21_V_per_m2": 3.74, "asymmetry": 0.44}, "C10": {"Vzz_1e21_V_per_m2": 3.09, "asymmetry": 0.32}, "C11": {"Vzz_1e21_V_per_m2": 3.18, "asymmetry": 0.43}, "C12": {"Vzz_1e21_V_per_m2": 3.54, "asymmetry": 0.86}, "H1": {"Vzz_1e21_V_per_m2": 2.75, "asymmetry": 0.02, "isotope": "2H", "quadrupole_coupling_size_MHz": 0.19, "highest_NQR_line_MHz": 0.143}, "H2": {"Vzz_1e21_V_per_m2": 2.79, "asymmetry": 0.04, "isotope": "2H", "quadrupole_coupling_size_MHz": 0.193, "highest_NQR_line_MHz": 0.147}, "H3": {"Vzz_1e21_V_per_m2": 2.74, "asymmetry": 0.02, "isotope": "2H", "quadrupole_coupling_size_MHz": 0.189, "highest_NQR_line_MHz": 0.143}, "H4": {"Vzz_1e21_V_per_m2": 2.86, "asymmetry": 0.02, "isotope": "2H", "quadrupole_coupling_size_MHz": 0.198, "highest_NQR_line_MHz": 0.149}, "H5": {"Vzz_1e21_V_per_m2": 2.7, "asymmetry": 0.07, "isotope": "2H", "quadrupole_coupling_size_MHz": 0.186, "highest_NQR_line_MHz": 0.143}, "H6": {"Vzz_1e21_V_per_m2": 2.82, "asymmetry": 0.01, "isotope": "2H", "quadrupole_coupling_size_MHz": 0.195, "highest_NQR_line_MHz": 0.147}, "H7": {"Vzz_1e21_V_per_m2": 2.66, "asymmetry": 0.01, "isotope": "2H", "quadrupole_coupling_size_MHz": 0.184, "highest_NQR_line_MHz": 0.138}, "H8": {"Vzz_1e21_V_per_m2": 2.69, "asymmetry": 0.08, "isotope": "2H", "quadrupole_coupling_size_MHz": 0.186, "highest_NQR_line_MHz": 0.143}, "H9": {"Vzz_1e21_V_per_m2": 2.78, "asymmetry": 0.03, "isotope": "2H", "quadrupole_coupling_size_MHz": 0.192, "highest_NQR_line_MHz": 0.146}, "H10": {"Vzz_1e21_V_per_m2": 2.83, "asymmetry": 0.03, "isotope": "2H", "quadrupole_coupling_size_MHz": 0.196, "highest_NQR_line_MHz": 0.148}, "H11": {"Vzz_1e21_V_per_m2": 2.63, "asymmetry": 0.07, "isotope": "2H", "quadrupole_coupling_size_MHz": 0.182, "highest_NQR_line_MHz": 0.14}, "H12": {"Vzz_1e21_V_per_m2": 2.62, "asymmetry": 0.07, "isotope": "2H", "quadrupole_coupling_size_MHz": 0.181, "highest_NQR_line_MHz": 0.139}, "H13": {"Vzz_1e21_V_per_m2": 2.72, "asymmetry": 0.08, "isotope": "2H", "quadrupole_coupling_size_MHz": 0.188, "highest_NQR_line_MHz": 0.144}, "H14": {"Vzz_1e21_V_per_m2": 2.82, "asymmetry": 0.04, "isotope": "2H", "quadrupole_coupling_size_MHz": 0.195, "highest_NQR_line_MHz": 0.148}, "H15": {"Vzz_1e21_V_per_m2": 2.81, "asymmetry": 0.09, "isotope": "2H", "quadrupole_coupling_size_MHz": 0.194, "highest_NQR_line_MHz": 0.15}, "H16": {"Vzz_1e21_V_per_m2": 2.73, "asymmetry": 0.03, "isotope": "2H", "quadrupole_coupling_size_MHz": 0.189, "highest_NQR_line_MHz": 0.143}, "H17": {"Vzz_1e21_V_per_m2": 2.41, "asymmetry": 0.02, "isotope": "2H", "quadrupole_coupling_size_MHz": 0.166, "highest_NQR_line_MHz": 0.126}, "H18": {"Vzz_1e21_V_per_m2": 2.86, "asymmetry": 0.01, "isotope": "2H", "quadrupole_coupling_size_MHz": 0.198, "highest_NQR_line_MHz": 0.149}, "O1": {"Vzz_1e21_V_per_m2": -14.9, "asymmetry": 0.08, "isotope": "17O", "quadrupole_coupling_size_MHz": 9.24, "highest_NQR_line_MHz": 2.77}, "O2": {"Vzz_1e21_V_per_m2": 18.1, "asymmetry": 0.92, "isotope": "17O", "quadrupole_coupling_size_MHz": 11.2, "highest_NQR_line_MHz": 3.01}, "O3": {"Vzz_1e21_V_per_m2": -15.0, "asymmetry": 0.06, "isotope": "17O", "quadrupole_coupling_size_MHz": 9.26, "highest_NQR_line_MHz": 2.78}, "O4": {"Vzz_1e21_V_per_m2": 17.8, "asymmetry": 0.97, "isotope": "17O", "quadrupole_coupling_size_MHz": 11.0, "highest_NQR_line_MHz": 2.94}, "N1": {"Vzz_1e21_V_per_m2": -7.77, "asymmetry": 0.79, "Vzz_axis": "at 88° to its shortest bond (to C)", "isotope": "14N", "quadrupole_coupling_size_MHz": 3.84, "highest_NQR_line_MHz": 3.64}, "N2": {"Vzz_1e21_V_per_m2": 10.2, "asymmetry": 0.35, "Vzz_axis": "at 24° to its shortest bond (to N)", "isotope": "14N", "quadrupole_coupling_size_MHz": 5.04, "highest_NQR_line_MHz": 4.22}}}, "ground_state": {"method": "r²SCAN+rVV10", "program": "dft", "energy_above_hull_meV_per_atom": 225, "magnetic_order": "none"}, "notes_on_the_results": {"notes": ["By Löwdin's projections, N1's p orbital along the axis of Vzz holds 1.52 electrons, and the two across it 1.15 each on average; N2's p orbital along the axis of Vzz holds 0.93 electrons, and the two across it 1.40 each on average. These counts move charge from anions to cations, so they compare only between sites with like neighbours, and to about 0.03 electron. In our tests such counts followed large changes of a gradient, but not always those of about 10%.", "Where the asymmetry is near 1, Vzz's sign and axis say little.", "The remaining notes are on the crystal's structure and ground state.", "Its volume ends 5% smaller than in the measured structure from which it began. The calculation leaves out thermal and zero-point expansion.", "Another structure of this formula, a measured one (COD 2210806) in space group C2/c, made of separate C₆H₉O₂N molecules, lies 65 meV per atom below the crystal."]}, "run_times": {"this_property": ["r²SCAN+rVV10 single point with electric field gradients (72 atoms, 72 k-points): 35 s on 16 vCPUs (Intel Xeon).", "r²SCAN+rVV10 single point (72 atoms, 72 k-points): 75 s on 16 vCPUs (Intel Xeon).", "Together these used 29 vCPU-minutes."]}}